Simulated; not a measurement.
{"formula": "C16H19OP", "space_group": "Pc", "property": "relaxed structure and formation energy", "method": {"name": "r²SCAN+rVV10", "program": "dft", "known_error": "On molecular and organic crystals with hydrogen in our tests, none with a Hubbard U, it put 14 formation energies 0.1 eV per atom below their measured enthalpies, and made volumes 5% too small, on average. Its competing phases and elements may have used any of our builds. Put on one zero, their energies agreed within 0.13 meV per atom in nine of ten, but about one magnetic run in fifty ended in another state."}, "notes": ["The hull is built from a list of measured and predicted phases of these elements, in the same method. Most of those were relaxed by a learned potential and then loosely by DFT, which in a few left the potential's cell as it was.", "The formation energy leaves out zero-point energy, which matters with so much hydrogen.", "The cohesive energy is relative to free atoms, and not to free molecules.", "An organic compound can lie far above the hull and still keep, since its bonds change only over high barriers.", "The groups are judged by their atoms' distances, and leave out bonds to metals.", "A label such as C1 counts that element's sites, in the structure's order.", "The formation energy is relative to graphite, H₂ molecules, black P (measured enthalpies usually start from red P or else from white P, which lies higher) and O₂ molecules.", "Our list of phases has no other structure of this formula, so none was compared.", "In a crystal of molecules, the gap in r²SCAN+rVV10 was typically 35 to 45% narrower than by G₀W₀ in our tests."], "structure": {"cell": {"a": 7.93, "b": 5.897, "c": 15.984, "beta": 116.26}, "sites": [["C", "2a", 0, 0.004, 0], ["C", "2a", 0.0226, 0.4172, 0.7331], ["C", "2a", 0.0463, 0.3267, 0.233], ["C", "2a", 0.0991, 0.3875, 0.9946], ["C", "2a", 0.1742, 0.0425, 0.5737], ["C", "2a", 0.2716, 0.3436, 0.0701], ["C", "2a", 0.3116, 0.126, 0.1086], ["C", "2a", 0.459, 0.0219, 0.4338], ["C", "2a", 0.4717, 0.03, 0.8521], ["C", "2a", 0.5123, 0.2356, 0.474], ["C", "2a", 0.533, 0.1331, 0.3084], ["C", "2a", 0.5727, 0.3989, 0.4304], ["C", "2a", 0.5807, 0.3499, 0.347], ["C", "2a", 0.7051, 0.2283, 0.1847], ["C", "2a", 0.9085, 0.1944, 0.2574], ["C", "2a", 0.9638, 0.2178, 0.959], ["H", "2a", 0.0304, 0.2707, 0.1646], ["H", "2a", 0.0399, 0.3583, 0.8013], ["H", "2a", 0.0713, 0.4456, 0.4629], ["H", "2a", 0.128, 0.3308, 0.7181], ["H", "2a", 0.1891, 0.2816, 0.2831], ["H", "2a", 0.2055, 0.2104, 0.6042], ["H", "2a", 0.3745, 0.4785, 0.0984], ["H", "2a", 0.4072, 0.1043, 0.9661], ["H", "2a", 0.4336, 0.1973, 0.8214], ["H", "2a", 0.5087, 0.2725, 0.5397], ["H", "2a", 0.6149, 0.4349, 0.9618], ["H", "2a", 0.6229, 0.4802, 0.312], ["H", "2a", 0.6618, 0.4053, 0.183], ["H", "2a", 0.6913, 0.187, 0.115], ["H", "2a", 0.831, 0.2504, 0.8988], ["H", "2a", 0.8843, 0.3605, 0.6814], ["H", "2a", 0.9235, 0.2476, 0.326], ["H", "2a", 0.8929, 0.1267, 0.4738], ["H", "2a", 0.9434, 0.014, 0.2631], ["P", "2a", 0.5381, 0.0484, 0.201], ["O", "2a", 0.5718, 0.2014, 0.7007]], "relaxed_in": "r²SCAN+rVV10", "before_relaxation": {"source": "a measured one from the Crystallography Open Database", "space_group": "Pc", "cell": {"a": 8.129, "b": 5.981, "c": 16.293, "beta": 116.55}, "sites": [["C", "2a", 0, 0.0099, 0], ["C", "2a", 0.0118, 0.4351, 0.7274], ["C", "2a", 0.0289, 0.316, 0.2303], ["C", "2a", 0.0971, 0.3855, 0.9933], ["C", "2a", 0.1711, 0.035, 0.5727], ["C", "2a", 0.2666, 0.343, 0.0676], ["C", "2a", 0.3066, 0.1297, 0.1067], ["C", "2a", 0.4541, 0.0221, 0.4284], ["C", "2a", 0.4636, 0.0266, 0.8476], ["C", "2a", 0.5071, 0.2314, 0.4687], ["C", "2a", 0.5216, 0.1347, 0.3041], ["C", "2a", 0.5642, 0.3943, 0.4258], ["C", "2a", 0.569, 0.3485, 0.3432], ["C", "2a", 0.6926, 0.2304, 0.1838], ["C", "2a", 0.8917, 0.1934, 0.2553], ["C", "2a", 0.9646, 0.2198, 0.9596], ["H", "2a", 0.0118, 0.2628, 0.1694], ["H", "2a", 0.0335, 0.3796, 0.788], ["H", "2a", 0.0721, 0.4708, 0.4655], ["H", "2a", 0.1027, 0.37, 0.7103], ["H", "2a", 0.1552, 0.2753, 0.2756], ["H", "2a", 0.196, 0.1798, 0.5995], ["H", "2a", 0.3553, 0.4591, 0.0918], ["H", "2a", 0.4113, 0.0877, 0.9564], ["H", "2a", 0.4304, 0.1714, 0.8215], ["H", "2a", 0.5046, 0.2633, 0.5253], ["H", "2a", 0.6002, 0.4624, 0.9532], ["H", "2a", 0.6042, 0.4617, 0.3133], ["H", "2a", 0.6596, 0.3886, 0.1864], ["H", "2a", 0.6841, 0.2033, 0.122], ["H", "2a", 0.8494, 0.2498, 0.9088], ["H", "2a", 0.8879, 0.3923, 0.6821], ["H", "2a", 0.9066, 0.247, 0.3157], ["H", "2a", 0.9079, 0.1027, 0.4782], ["H", "2a", 0.9191, 0.0313, 0.2606], ["P", "2a", 0.5279, 0.0536, 0.1987], ["O", "2a", 0.5616, 0.1926, 0.6977]]}}, "values": {"formation_energy_eV_per_atom": -0.14, "energy_above_hull_meV_per_atom": 111, "cohesive_energy_eV_per_atom": 4.85, "band_gap_eV": 4.19, "gap_is_direct": false, "least_direct_gap_eV": 4.28, "density_g_per_cm3": 1.28, "volume_Å3_per_atom": 9.06, "magnetic_order": "none", "covalent_groups_of_non_metals_per_formula_unit": {"C16H19OP": 1}, "dimensions_of_bonding": 0, "is_polar": true, "nearest_neighbours_Å": {"C–H": 1.08, "C–C": 1.39, "P–O": 1.5}, "neighbours": {"C1, C4, C5, C6, C8, C9, C10, C12, C13 and C16": "1 H at 1.08 to 1.09 Å and 2 C at 1.39 to 1.40 Å (C–C–C 120°)", "C2": "3 H at 1.09 Å and 1 C at 1.52 Å", "C3 and C15": "2 H at 1.09 to 1.10 Å (106° apart) and 2 C at 1.52 to 1.53 Å (C–C–C 112 to 114°)", "C7 and C11": "2 C at 1.40 Å (120° apart) and 1 P at 1.81 Å", "C14": "2 H at 1.10 Å (107° apart), 1 C at 1.53 Å and 1 P at 1.80 Å (C–C–P 114°)", "H1, H2, H3, H4, H5, H6, H7, H8, H9, H10, H11, H12, H13, H14, H15, H16, H17, H18 and H19": "1 C at 1.08 to 1.10 Å", "P": "1 O at 1.50 Å and 3 C (1 at 1.80 and 2 at 1.81 Å)", "O": "1 P at 1.50 Å"}, "lowest_mixture_of_other_formulas": [{"formula": "CH4", "space_group": "I-43m", "share_of_atoms": 0.507, "formation_energy_eV_per_atom": -0.258, "structure_is_from": "the Materials Project"}, {"formula": "C", "share_of_atoms": 0.295}, {"formula": "C4H12P2O3", "space_group": "C2/c", "share_of_atoms": 0.189, "formation_energy_eV_per_atom": -0.635, "structure_is_from": "OQMD"}, {"formula": "P", "share_of_atoms": 0.009}], "energy_above_that_mixture_meV_per_atom": 111}, "measured": ["Measured at 173 K: a = 8.129 Å, b = 5.981 Å, c = 16.293 Å and β = 116.55° (Caddy et al., Acta Crystallographica E, 2007; COD 2212109). The relaxed volume is 5.4% smaller. In the measured cell, the relaxed fractional coordinates put every atom but H within 0.12 Å of its measured place, and every H within 0.27 Å. A measured place of H is often rough, above all where it was found with X-rays, which hardly see H and put it too near the atom that it is bonded to."], "notes_on_the_results": {"notes": ["DFT reaches this structure both by itself and after a learned potential has taken the relaxation's first steps. No distortion of lower symmetry was looked for, except any that an order of spins or orbitals brings, so the crystal may be unstable against one.", "Its volume ends 5% smaller than in the measured structure from which it began. The calculation leaves out thermal and zero-point expansion.", "The strongest bonds, judged by their lengths, form separate C₁₆H₁₉PO groups, and the shortest contact between those is H–H at 2.25 Å. Between atoms other than H it is C–O at 3.45 Å.", "No moments survive from a start with parallel spins.", "The band gap is indirect, from the zone-boundary point k = (0, 0.5, 0) to Γ. The least direct gap lies at a point near k = (0, 0.16, 0). Here k is in the reciprocal axes of the conventional cell."]}, "run_times": {"relaxation_and_ground_state": ["The learned potential PET-MAD, first guess at the structure, which DFT may not use (74 atoms): 58 s on 4 vCPUs (AMD EPYC).", "r²SCAN+rVV10 single point, 2 runs (74 atoms, 18 k-points, spin-polarised): 19 to 21 s each on 16 vCPUs (AMD EPYC).", "r²SCAN+rVV10 relaxation, 4 runs (74 atoms): from 17 s (12 k-points, 5 steps) to 37 s (18 k-points, 10 steps) on 16 vCPUs (AMD EPYC), summing to 1.8 min.", "r²SCAN+rVV10 single point with band energies, 2 runs (74 atoms, 18 k-points): 36 s (bands at 29 k-points) and 37 s (bands at 44 k-points) on 16 vCPUs (AMD EPYC).", "Together these used 63 vCPU-minutes."]}}